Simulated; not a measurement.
{"formula": "LaAuIn3", "space_group": "I4mm", "property": "Mössbauer parameters", "of": {"nucleus": "197Au"}, "method": {"name": "r²SCAN", "program": "dft", "known_error": "Those of linear gold(I) were 11 to 38% too small, and those of square-planar gold(III) up to 1.9 mm/s off, most of all where the measured one is near zero."}, "notes": ["Spin–orbit coupling is left out, which can move the gradients at and beside Au and In. In our tests it moved some heavy elements' by next to nothing, and Bi's in Bi₂Se₃ by over half.", "The line was fitted to shifts from −1.47 to +2.45 mm/s, so one outside that range may be further off."], "structure": {"cell": {"a": 4.577, "c": 12.156}, "sites": [["La", "2a", 0, 0, 0], ["Au", "2a", 0, 0, 0.3871], ["In", "2a", 0, 0, 0.604], ["In", "4b", 0, 0.5, 0.2577]], "relaxed_in": "r²SCAN", "starting_structure": "a guess, made by putting other elements into another crystal's structure, and relaxing or resizing it with learned potentials"}, "values": {"sites": {"Au": {"isomer_shift_mm_per_s": null, "quadrupole_splitting_mm_per_s": -0.5, "Vzz_1e21_V_per_m2": -4.71, "asymmetry": 0, "Vzz_axis": "along c (towards a neighbouring In)"}}}, "ground_state": {"method": "r²SCAN", "program": "dft", "energy_above_hull_meV_per_atom": 0, "magnetic_order": "none"}, "notes_on_the_results": {"notes": ["The parameters are for atoms at rest. Velocities are for the γ ray of 77.3 keV. The splitting has the sign of eQVzz, for the ground level's tabulated quadrupole moment Q of +547 mb (Stone, IAEA, INDC(NDS)-0833, 2021).", "At Au the isomer shift comes out as +3.24 mm/s.", "By Löwdin's projections in the DFT code, Au's d orbitals hold 9.60 electrons, and dxy + dx²−y² − (dxz + dyz)/2 − dz² is 0.00, with z along the axis of Vzz. These counts move charge from anions to cations, so they compare only between sites with like neighbours, and to about 0.03 electron. A positive imbalance makes Vzz more positive, but uneven p orbitals, which aren't counted, often outweigh it.", "The isomer shift is against a source in Pt, from the density at the nucleus by a straight line that is fitted to the measured shifts of 12 sites. It misses those by nearly a fifth of their range, so the shift isn't given as a value."]}, "run_times": {"this_property": ["r²SCAN single point with electric field gradients (5 atoms, 3,087 k-points): 33 s on 4 vCPUs (Intel Xeon).", "r²SCAN single point with electric field gradients on a coarser k-mesh as a check (5 atoms, 1,600 k-points): 20 s on 4 vCPUs (Intel Xeon).", "r²SCAN single point (5 atoms, 800 k-points): 21 s on 4 vCPUs (AMD EPYC).", "Together these used 4.9 vCPU-minutes."]}}